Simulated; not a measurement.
{"series": "Guests making the same hops into vacancies of amorphous Pd₈₀Si₂₀, in which only the guest changes", "guest": "Cu", "host": "amorphous Pd₈₀Si₂₀", "what": "One Cu atom on a site of Pd, hopping into a vacancy of that site's element beside it. A real glass needn't diffuse by vacancies, which can close up, above all when it's warm.", "method": "Plane-wave PAW DFT in our DFT code, in neutral cells at the host's own lattice, with a Gaussian smearing of 0.1 eV and no vibrational terms. r²SCAN relaxed the atoms to about 0.025 eV/Å, and ran climbing-image elastic bands to 0.06, at the one k-point (¼, ¼, ¼) and without the program's default test that a top has only one unstable direction. Its energies are single points with a search for lower electronic states, on a shifted 2×2×2 mesh, with a smooth cutoff centred on 510 eV, and are extrapolated to no smearing. PBEsol and RPBE have the same structures, scaled to the host's volume in that functional, with no relaxation or search of their own, so a very low barrier can come out negative. They start from r²SCAN's state, or for a foreign guest from V to Ni afresh, with a moment on it.", "search": "The learned potential PET-MAD-S 1.6 tried 24 random vacancies, each with up to three of its nearest like atoms. 17 stayed open at both ends of a hop with a barrier, and each took its easiest such hop. r²SCAN ran 12 of them for the host's own atom, and these are among those that it confirmed. So they aren't a fair sample of all its sites, and probably favour that atom over a guest. A guest starts from that atom's band. The potential also relaxed three bowed paths for it, and r²SCAN ran the lowest that went another way, if that was about as low. Other neighbours' hops, and the vacancy's way back round the guest, weren't tried.", "definitions": "The substitution energy is that of exchanging a host atom for the guest, with both elements as reservoirs. It and the binding count from any lower state to which the host relaxed once its atom was put back (host_settled_by_eV). A vacancy's formation energy is against its own element too. The binding is positive where the guest makes the vacancy cheaper to form. The barrier is the path's top over its start. The activation over the host's own atom is the guest's barrier, less that atom's on the same hop and less the binding. An element's reference is its crystal, relaxed in each functional: face-centred cubic Cu; face-centred cubic Pd (μB an atom: 0.4 in r²SCAN, 0.2 in PBEsol, 0.4 in RPBE, though the real metal is no magnet). A rate is (kT/h) exp(−barrier/kT), with that prefactor assumed, for a guest that is already at the start. It ignores the hop back, and so is no rate of diffusion. Neighbours lie within 0.45 Å of the sum of the two covalent radii. Charges and volumes are Bader's, and are null where the program warned of unstable basins at or beside the guest, and for Be, whose charges proved erratic. Moments are Hirshfeld's, and in a host that is otherwise no magnet a small one on the cell alone may be an artefact. atoms_near lists those within 3.6 Å of the guest, by their x, y and z from it in Å. band is at the one k-point, and gives each image's distance of the guest from its start in Å, and its energy in eV. Of the other bands, an unfinished one was usually stopped as too high, so its top is no saddle, and one to no well ends under 0.05 eV below its top. band's_warnings are the program's own codes. estimated_change_at_a_relaxed_volume_eV comes from the pressures and the bulk modulus, and isn't included in any value.", "lab_check": "This missed its check. In 16 cases in Pd–Cu–Si and Fe–Ni–B glasses, changes between guests in the main method's mean activation over the host's own atom were set against those in measured activation energies of diffusion (as tabulated by Faupel et al., Rev. Mod. Phys., 2003). They were off by a mean of 0.92 eV, or 105% of their measured size, and 20 of the 45 over 0.3 eV had the right sign. No barrier, binding, substitution energy or vacancy's energy was checked by itself.", "known_errors": "Sites differ, and one guest's barriers in one host scatter by a median 60% of their mean. A missed path leaves a barrier too high. Twice as many bowed paths from another seed moved 48 barriers by a mean of 0.000 eV (0.0% of their mean size). Going from the one k-point to the mesh moved 1309 barriers of voids and vacancies by a mean of 0.05 eV (5% of their mean size), and a 3×3×3 mesh then moved 16 voids' barriers by a mean of 0.02 eV (1% of their mean size). VASP's r²SCAN, on the same structures, differed from 23 barriers by a mean of 0.005 eV (0.5% of their mean size). The test of a top's order left 13 voids' barriers unchanged, 12 of them in metallic glasses. Three more, in trial cells of nitrides, gave no comparison, as the repeat found a lower start. No larger cell was tried.", "the_host": {"cells": "3 periodic cells with no surface, chosen from four or five for a low energy and no strong Bragg peak, though so small a cell can be partly ordered or demixed. Learned potentials quenched them from the melt (NEP89, under 1 GPa, at about 2 and 8 K/ps). The learned PET-MAD-S 1.6 annealed each briefly and kept whichever of 490 or more local disturbances, swaps of unlike atoms among them, lowered it, and r²SCAN relaxed it to about zero stress. Such a glass can still settle further, and a deposited film can be more porous, less pure or crystalline.", "atoms_in_a_cell": {"Pd": 80, "Si": 20}, "in_r²SCAN_without_spin": {"density_g_cm3": 10.2, "one_cell's_rough_bulk_modulus_GPa": 170, "states_at_the_Fermi_level_per_eV_and_atom": 0.42, "mean_Bader_charges_e": {"Pd": -0.27, "Si": 1.08}}}, "over_the_hops": {"on_Pd_sites": {"substitution_energy_eV": {"count": 4, "mean": {"r²SCAN": 0.37, "PBEsol": 0.37, "RPBE": 0.33}, "r²SCAN's_range": [0.28, 0.56], "r²SCAN's_standard_error": 0.06, "methods'_agreement_beyond_0.05_eV": {"on_each_member's_sign": {"agree": 4, "disagree": 0}, "on_each_pair's_order": {"agree": 3, "disagree": 0, "too_close_to_tell": 3}}}, "binding_to_the_vacancy_eV": {"count": 3, "mean": {"r²SCAN": -0.08, "PBEsol": -0.08, "RPBE": -0.07}, "r²SCAN's_range": [-0.13, -0.05], "r²SCAN's_standard_error": 0.03, "methods'_agreement_beyond_0.05_eV": {"on_each_member's_sign": {"agree": 1, "disagree": 0, "too_close_to_tell": 2}, "on_each_pair's_order": {"agree": 2, "disagree": 0, "too_close_to_tell": 1}}}, "barrier_eV": {"count": 3, "mean": {"r²SCAN": 0.3, "PBEsol": 0.26, "RPBE": 0.28}, "r²SCAN's_range": [0.22, 0.45], "r²SCAN's_standard_error": 0.07, "methods'_agreement_beyond_0.05_eV": {"on_each_member's_sign": {"agree": 3, "disagree": 0}, "on_each_pair's_order": {"agree": 2, "disagree": 0, "too_close_to_tell": 1}}}, "activation_over_the_host's_own_atom_eV": {"count": 3, "mean": {"r²SCAN": 0.01, "PBEsol": 0.06, "RPBE": 0.0}, "r²SCAN's_range": [-0.1, 0.17], "r²SCAN's_standard_error": 0.08, "methods'_agreement_beyond_0.05_eV": {"on_each_member's_sign": {"agree": 2, "disagree": 0, "too_close_to_tell": 1}, "on_each_pair's_order": {"agree": 2, "disagree": 0, "too_close_to_tell": 1}}}}}, "hops": [{"hop": 1, "cell": 1, "between_sites_of": "Pd", "no_barrier": "The guest hardly rests at its start, as its path rises by under 0.05 eV, on the band or in the single points.", "no_binding": "The pair falls from its start with hardly any barrier, so that is no resting place.", "doubts": ["Some of these results are doubtful; see the notes after them."], "substitution_energy_eV": {"r²SCAN": 0.28, "PBEsol": 0.28, "RPBE": 0.24}, "barrier_of_the_host's_own_atom_eV": {"r²SCAN": 0.18, "PBEsol": 0.19, "RPBE": 0.17}, "vacancy's_formation_energy_with_no_guest_eV": {"PBEsol": 1.27, "RPBE": 0.98}, "in_r²SCAN": {"with_no_vacancy": {"distance_from_the_site_Å": 0.2, "neighbours": {"Pd": {"count": 11, "shortest_Å": 2.59, "mean_Å": 2.81}, "Si": {"count": 1, "shortest_Å": 2.33, "mean_Å": 2.33}}, "charge_e": 0.2, "volume_Å³": 11.9, "moment_μB": 0.0}, "at_the_start": {"neighbours": {"Pd": {"count": 8, "shortest_Å": 2.57, "mean_Å": 2.77}, "Si": {"count": 1, "shortest_Å": 2.4, "mean_Å": 2.4}}, "charge_e": 0.22, "volume_Å³": 13.2, "moment_μB": 0.0, "atoms_near": "Si 2.21 -0.93 0.02; Pd 0.56 -1.88 1.67; Pd 0.27 2.03 -1.59; Pd -1.49 1.99 0.77; Pd -0.79 -2.48 -0.67; Pd -0.89 -0.43 -2.55; Pd -0.97 0.15 2.74; Pd 1.98 -0.04 -2.17; Pd 2.67 1.65 -0.12; Pd 2.24 0.25 2.21; Si -2.12 1.91 -1.50; Pd -2.31 -2.04 1.55; Pd 0.86 3.14 1.38"}}, "notes_on_the_results": {"doubts": ["At the start, a host atom lies over 1 Å from its place in the hop of the host's own atom."]}}, {"hop": 2, "cell": 1, "between_sites_of": "Pd", "barrier_eV": {"r²SCAN": 0.45, "PBEsol": 0.33, "RPBE": 0.43}, "end_over_start_eV": {"r²SCAN": 0.18, "PBEsol": 0.2, "RPBE": 0.17}, "substitution_energy_eV": {"r²SCAN": 0.31, "PBEsol": 0.32, "RPBE": 0.26}, "binding_to_the_vacancy_eV": {"r²SCAN": -0.05, "PBEsol": -0.08, "RPBE": -0.04}, "activation_over_the_host's_own_atom_eV": {"r²SCAN": 0.17, "PBEsol": 0.31, "RPBE": 0.15}, "barrier_of_the_host's_own_atom_eV": {"r²SCAN": 0.32, "PBEsol": 0.11, "RPBE": 0.32}, "vacancy's_formation_energy_with_no_guest_eV": {"r²SCAN": 1.43, "PBEsol": 1.51, "RPBE": 1.29}, "log10_of_the_hop's_rate_per_s": {"100 °C": {"r²SCAN": 6.8, "PBEsol": 8.4, "RPBE": 7.1, "spread": 1.6}, "400 °C": {"r²SCAN": 9.8, "PBEsol": 10.7, "RPBE": 10.0, "spread": 0.9}}, "in_r²SCAN": {"with_no_vacancy": {"distance_from_the_site_Å": 0.1, "neighbours": {"Pd": {"count": 11, "shortest_Å": 2.61, "mean_Å": 2.81}, "Si": {"count": 1, "shortest_Å": 2.54, "mean_Å": 2.54}}, "charge_e": 0.26, "volume_Å³": 11.9, "moment_μB": 0.0}, "at_the_start": {"neighbours": {"Pd": {"count": 9, "shortest_Å": 2.65, "mean_Å": 2.77}, "Si": {"count": 1, "shortest_Å": 2.56, "mean_Å": 2.56}}, "charge_e": 0.27, "volume_Å³": 12.8, "moment_μB": 0.0, "atoms_near": "Si -0.58 0.77 -2.37; Pd -0.56 -1.81 1.85; Pd -1.60 2.08 -0.38; Pd 1.69 -0.41 -2.05; Pd 2.54 0.82 0.49; Pd 2.00 -1.77 0.55; Pd 0.68 0.44 2.64; Pd 1.13 2.13 -1.36; Pd -0.69 -1.85 -2.06; Si 0.10 -2.98 -0.08; Pd 0.85 2.76 1.20; Pd -2.74 -0.15 -1.58; Pd -2.56 -2.46 0.09"}, "at_the_top": {"neighbours": {"Pd": {"count": 6, "shortest_Å": 2.56, "mean_Å": 2.79}, "Si": {"count": 1, "shortest_Å": 2.62, "mean_Å": 2.62}}, "charge_e": 0.3, "volume_Å³": 13.9, "moment_μB": 0.0, "atoms_near": "Pd -0.98 1.93 -1.38; Pd 0.35 -2.22 1.23; Si 0.01 1.46 2.17; Pd 1.80 -0.06 1.98; Pd 1.46 2.35 0.59; Pd -1.90 -0.50 -2.28; Si -2.90 1.01 -0.29; Si 0.25 0.39 -3.05; Pd -1.52 -0.62 2.64; Pd -1.64 -2.69 -0.63; Pd 1.79 1.87 -1.99; Pd 3.35 0.61 -0.22; Pd 2.78 -2.02 -0.13; Si 0.89 -3.23 -0.83"}, "moving_most_across_the_top": "the guest", "at_the_end": {"neighbours": {"Pd": {"count": 5, "shortest_Å": 2.6, "mean_Å": 2.69}, "Si": {"count": 2, "shortest_Å": 2.44, "mean_Å": 2.47}}, "charge_e": 0.19, "volume_Å³": 13.9, "moment_μB": 0.0}, "jump_Å": 2.24, "neighbours_left_behind": 7, "other_atoms_that_moved_over_1_Å": [], "band": [[0.0, 0.0], [0.1, 0.02], [0.1, 0.08], [0.3, 0.15], [0.6, 0.3], [1.1, 0.44], [1.7, 0.33], [1.9, 0.27], [2.1, 0.2], [2.2, 0.18]], "moved_with_spin": false, "rise_in_the_cell's_pressure_from_start_to_top_GPa": -0.31, "estimated_change_at_a_relaxed_volume_eV": {"barrier": -0.02}}}, {"hop": 3, "cell": 2, "between_sites_of": "Pd", "barrier_eV": {"r²SCAN": 0.24, "PBEsol": 0.28, "RPBE": 0.22}, "end_over_start_eV": {"r²SCAN": -0.18, "PBEsol": -0.18, "RPBE": -0.18}, "substitution_energy_eV": {"r²SCAN": 0.32, "PBEsol": 0.35, "RPBE": 0.28}, "binding_to_the_vacancy_eV": {"r²SCAN": -0.05, "PBEsol": -0.03, "RPBE": -0.05}, "activation_over_the_host's_own_atom_eV": {"r²SCAN": -0.03, "PBEsol": -0.06, "RPBE": -0.03}, "barrier_of_the_host's_own_atom_eV": {"r²SCAN": 0.32, "PBEsol": 0.37, "RPBE": 0.31}, "vacancy's_formation_energy_with_no_guest_eV": {"r²SCAN": 1.72, "PBEsol": 1.92, "RPBE": 1.55}, "log10_of_the_hop's_rate_per_s": {"100 °C": {"r²SCAN": 9.6, "PBEsol": 9.2, "RPBE": 9.9, "spread": 0.7}, "400 °C": {"r²SCAN": 11.3, "PBEsol": 11.1, "RPBE": 11.5, "spread": 0.4}}, "in_r²SCAN": {"with_no_vacancy": {"distance_from_the_site_Å": 0.1, "neighbours": {"Pd": {"count": 10, "shortest_Å": 2.56, "mean_Å": 2.76}, "Si": {"count": 2, "shortest_Å": 2.46, "mean_Å": 2.5}}, "charge_e": 0.24, "volume_Å³": 11.2, "moment_μB": 0.0}, "at_the_start": {"neighbours": {"Pd": {"count": 9, "shortest_Å": 2.56, "mean_Å": 2.76}, "Si": {"count": 2, "shortest_Å": 2.43, "mean_Å": 2.49}}, "charge_e": 0.24, "volume_Å³": 12.1, "moment_μB": 0.0, "atoms_near": "Si 1.51 -1.74 0.77; Si -1.33 1.01 1.93; Pd 0.30 0.55 -2.48; Pd -0.24 -1.24 2.31; Pd 0.54 2.43 1.02; Pd 1.98 -1.28 -1.40; Pd -1.81 2.08 -0.31; Pd -2.55 -0.79 0.85; Pd -2.11 -0.49 -1.79; Pd 2.46 1.34 -0.79; Pd 2.22 0.30 1.91; Si 0.37 2.58 -1.37; Si -1.71 -2.96 1.12"}, "at_the_top": {"neighbours": {"Pd": {"count": 5, "shortest_Å": 2.54, "mean_Å": 2.58}, "Si": {"count": 2, "shortest_Å": 2.36, "mean_Å": 2.59}}, "charge_e": 0.22, "volume_Å³": 13.3, "moment_μB": 0.0, "atoms_near": "Si 1.90 -0.92 1.06; Pd -1.97 0.27 -1.59; Pd 0.53 1.34 -2.12; Pd -2.33 0.08 1.14; Pd 0.06 -0.41 2.57; Pd 2.29 -0.48 -1.15; Si -1.38 -2.06 1.32; Si -1.02 1.80 2.22; Pd -1.50 2.79 -0.02; Pd -0.05 -1.11 -3.10; Pd 2.74 2.11 -0.49; Pd 2.50 1.10 2.24; Pd 0.82 3.19 1.31; Si 0.65 3.37 -1.07"}, "moving_most_across_the_top": "the guest", "at_the_end": {"neighbours": {"Pd": {"count": 8, "shortest_Å": 2.65, "mean_Å": 2.81}, "Si": {"count": 2, "shortest_Å": 2.45, "mean_Å": 2.53}}, "charge_e": 0.21, "volume_Å³": 13.1, "moment_μB": 0.0}, "jump_Å": 2.82, "neighbours_left_behind": 8, "other_atoms_that_moved_over_1_Å": [], "band": [[0.0, 0.0], [0.5, 0.14], [0.9, 0.23], [1.2, 0.18], [1.7, 0.01], [2.1, -0.12], [2.5, -0.24], [2.8, -0.28]], "moved_with_spin": false, "rise_in_the_cell's_pressure_from_start_to_top_GPa": 0.1, "estimated_change_at_a_relaxed_volume_eV": {"barrier": 0.0}}}, {"hop": 4, "cell": 3, "between_sites_of": "Pd", "barrier_eV": {"r²SCAN": 0.22, "PBEsol": 0.17, "RPBE": 0.19}, "end_over_start_eV": {"r²SCAN": -0.55, "PBEsol": -0.54, "RPBE": -0.57}, "substitution_energy_eV": {"r²SCAN": 0.56, "PBEsol": 0.53, "RPBE": 0.53}, "binding_to_the_vacancy_eV": {"r²SCAN": -0.13, "PBEsol": -0.14, "RPBE": -0.12}, "activation_over_the_host's_own_atom_eV": {"r²SCAN": -0.1, "PBEsol": -0.05, "RPBE": -0.13}, "barrier_of_the_host's_own_atom_eV": {"r²SCAN": 0.45, "PBEsol": 0.36, "RPBE": 0.44}, "vacancy's_formation_energy_with_no_guest_eV": {"r²SCAN": 1.2, "PBEsol": 1.44, "RPBE": 1.07}, "log10_of_the_hop's_rate_per_s": {"100 °C": {"r²SCAN": 9.9, "PBEsol": 10.6, "RPBE": 10.3, "spread": 0.7}, "400 °C": {"r²SCAN": 11.5, "PBEsol": 11.9, "RPBE": 11.7, "spread": 0.4}}, "in_r²SCAN": {"with_no_vacancy": {"distance_from_the_site_Å": 0.1, "neighbours": {"Pd": {"count": 9, "shortest_Å": 2.61, "mean_Å": 2.77}, "Si": {"count": 3, "shortest_Å": 2.38, "mean_Å": 2.43}}, "charge_e": 0.12, "volume_Å³": 11.3, "moment_μB": 0.0}, "at_the_start": {"neighbours": {"Pd": {"count": 8, "shortest_Å": 2.6, "mean_Å": 2.79}, "Si": {"count": 3, "shortest_Å": 2.4, "mean_Å": 2.43}}, "charge_e": 0.13, "volume_Å³": 12.4, "moment_μB": 0.0}, "at_the_top": {"neighbours": {"Pd": {"count": 6, "shortest_Å": 2.56, "mean_Å": 2.74}, "Si": {"count": 3, "shortest_Å": 2.37, "mean_Å": 2.63}}, "charge_e": 0.23, "volume_Å³": 13.2, "moment_μB": 0.0}, "moving_most_across_the_top": "the guest", "at_the_end": {"neighbours": {"Pd": {"count": 8, "shortest_Å": 2.55, "mean_Å": 2.75}, "Si": {"count": 3, "shortest_Å": 2.5, "mean_Å": 2.63}}, "charge_e": 0.23, "volume_Å³": 11.8, "moment_μB": 0.0}, "jump_Å": 2.86, "neighbours_left_behind": 8, "other_atoms_that_moved_over_1_Å": ["Pd 2.3"], "band": [[0.0, 0.0], [0.6, 0.13], [1.3, 0.23], [2.4, -0.1], [2.8, -0.22], [3.0, -0.31], [2.9, -0.55]], "moved_with_spin": false, "rise_in_the_cell's_pressure_from_start_to_top_GPa": -0.24, "estimated_change_at_a_relaxed_volume_eV": {"barrier": -0.01}}, "notes_on_the_results": {"doubts": ["At the end, a host atom lies over 1 Å from its place in the hop of the host's own atom."]}}], "run_times": ["r²SCAN relaxations and elastic bands in our DFT code, for a hop into a vacancy, 4 runs (99 atoms): 26 to 36 s each on one H200.", "searches for lower electronic states, and single points in r²SCAN, PBEsol and RPBE, in our DFT code, 8 runs (99 to 100 atoms): 887 to 2,570 s each on 16 vCPUs (AMD EPYC, Intel Xeon).", "a search for paths on the learned potential PET-MAD-S 1.6, 4 runs (99 atoms): 129 to 566 s each on 4 vCPUs (AMD EPYC, Intel Xeon).", "r²SCAN relaxations and elastic bands in our DFT code, for a hop into a vacancy, 4 runs (99 atoms): 299 to 1,223 s each on 16 vCPUs (AMD EPYC, Intel Xeon).", "searches for lower electronic states, and single points in r²SCAN, PBEsol and RPBE, in our DFT code, 6 runs (99 to 100 atoms): 31 to 94 s each on one H200.", "r²SCAN relaxations in our DFT code, of a guest on the host's site, 4 runs (100 atoms): 101 to 134 s each on 8 vCPUs (AMD EPYC).", "r²SCAN relaxation of an element's crystal in our DFT code, 2 runs (1 atoms): 9 s each on 8 vCPUs (AMD EPYC).", "PBEsol relaxation of an element's crystal in our DFT code, 2 runs (1 atoms): 7 to 9 s each on 8 vCPUs (AMD EPYC).", "RPBE relaxation of an element's crystal in our DFT code, 2 runs (1 atoms): 8 s each on 8 vCPUs (AMD EPYC).", "searches for lower electronic states, and single points in r²SCAN, PBEsol and RPBE, in our DFT code (100 atoms): 33 s on one H100."]}